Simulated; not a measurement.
{"material": "amorphous Si₈₁Al₁₉ oxynitride with 50% N", "nominal_atomic_percent": {"Al": 7.53, "N": 30.19, "O": 30.19, "Si": 32.09}, "how_its_cells_were_made": "The learned potential PET-MAD-S 1.6 cooled 6 melts of about 99 atoms (starting temperature 4000 to 4400 K) at 87 to 96 K/ps, with its pressure corrected to DFT's, to 45% of their starting temperature, and then to 300 K in a few ps. VASP, in r²SCAN+rVV10 without spin, then relaxed each glass's atoms and volume at 0 K. Springs kept the hot anions from pairing. So fast a quench leaves more disorder than a real glass has, and the composition may really crystallise or unmix.", "cell": "Number 6 of 6. One cell's values scatter about the glass's.", "atoms_in_the_cell": {"Al": 7, "N": 29, "O": 29, "Si": 31}, "structure": {"method": "A learned potential's quench, last relaxed in r²SCAN+rVV10 by our DFT code.", "cubic_cell_side_angstrom": 10.38, "positions_angstrom": {"Al": [[4.66, 8.09, 4.86], [7.33, 8.61, 0.19], [1.18, 7.22, 8.57], [6.51, 2.51, 0.82], [7.22, 7.81, 5.67], [1.88, 0.22, 8.91], [4.46, 10.03, 10.28]], "N": [[7.49, 5.08, 4.43], [5.48, 0.74, 3.3], [6.33, 4.1, 10.25], [6.34, 8.33, 7.24], [8.24, 3.21, 7.14], [5.91, 4.1, 6.08], [7.08, 3.0, 2.61], [0.79, 4.04, 0.73], [4.55, 3.08, 8.27], [5.57, 6.66, 5.63], [8.43, 4.95, 1.35], [2.01, 1.58, 10.25], [7.97, 0.37, 2.99], [2.09, 6.39, 9.94], [4.91, 1.53, 0.05], [3.5, 4.01, 0.13], [4.43, 4.7, 3.81], [1.01, 8.83, 4.82], [6.39, 8.79, 1.76], [5.44, 6.16, 1.43], [7.46, 6.84, 9.94], [6.37, 0.91, 7.72], [9.6, 5.09, 8.88], [4.24, 7.45, 3.23], [3.81, 8.61, 0.78], [7.62, 6.02, 7.25], [9.12, 9.38, 0.75], [9.82, 7.76, 8.75], [4.87, 5.59, 8.24]], "O": [[5.88, 9.33, 9.61], [1.69, 3.97, 4.3], [0.51, 2.37, 7.39], [2.65, 5.64, 2.02], [0.39, 10.14, 2.63], [8.05, 9.58, 8.93], [1.14, 8.03, 1.37], [9.01, 0.66, 6.72], [7.18, 1.76, 5.2], [9.95, 1.69, 1.41], [8.91, 7.92, 5.54], [1.93, 8.83, 9.36], [0.6, 1.12, 4.96], [3.71, 2.29, 4.74], [1.77, 7.45, 6.99], [1.46, 10.27, 7.04], [6.35, 8.89, 4.49], [2.76, 0.16, 3.62], [0.37, 6.21, 4.5], [9.49, 7.89, 3.03], [3.44, 2.2, 2.17], [0.1, 0.22, 9.1], [7.59, 1.21, 0.41], [9.63, 3.89, 3.7], [10.22, 4.53, 6.33], [9.69, 2.86, 9.59], [3.78, 0.28, 8.62], [3.57, 9.0, 5.84], [3.26, 4.41, 6.23]], "Si": [[8.19, 4.26, 3.01], [0.27, 4.62, 4.75], [8.69, 0.65, 1.43], [5.95, 6.66, 7.39], [4.84, 4.34, 9.49], [4.13, 5.85, 2.62], [0.54, 2.35, 0.28], [10.13, 7.68, 4.54], [9.6, 4.43, 0.11], [3.41, 2.34, 0.55], [1.2, 10.31, 4.0], [5.78, 5.17, 4.76], [8.61, 6.5, 8.65], [10.24, 8.78, 1.93], [6.61, 9.65, 8.18], [4.6, 4.27, 7.1], [9.58, 9.32, 9.37], [3.88, 1.3, 3.46], [9.8, 3.64, 7.77], [7.57, 4.55, 6.28], [5.0, 7.85, 1.77], [2.02, 8.8, 6.19], [7.67, 1.65, 6.73], [4.95, 1.51, 8.59], [6.88, 5.56, 0.58], [6.95, 1.66, 3.61], [0.23, 1.01, 6.55], [2.35, 7.91, 0.3], [6.57, 9.75, 3.09], [3.22, 3.83, 4.72], [2.19, 5.03, 0.56]]}}, "density": {"method": "The volume that VASP's r²SCAN+rVV10 gave after the learned potential's quench.", "known_error": "It was 4% from the measured density (root mean square) in 45 oxide glasses and dense films.", "g_per_cm3": 2.87}, "thermal_conductivity": {"method": "Calculated by the harmonic theory of Allen and Feldman, in r²SCAN+rVV10 without spin, by our plane-wave PAW DFT code. That relaxed the cell's atoms again at its volume, to 0.003 eV/Å, and found its force constants by perturbation theory, at 500 eV and Γ. They were interpolated to 4×4×4 wavevectors, with the long-ranged forces of the Born charges. A mode's diffusivity sums its couplings to the others by the heat flux, and we gave that sum's delta function a Gaussian's standard deviation of 1.8 meV, which is four spacings of the lower half of the modes. The modes have Bose–Einstein statistics, and the structure is frozen at every temperature. Anharmonicity, the long free paths of sound waves, any electrons' heat and a film's interfaces are left out.", "known_error": "It usually reads low, and it failed its check on films. For about 55 bulk oxide glasses at room temperature, it gave a median 0.8 of the measured value, and 0.65 to 1.1 for eight in ten. About a quarter of those were measured as diffusivities, which we multiplied by our own heat capacities. For 19 oxide and nitride films the median was 0.8 too, but that range was 0.5 to 1.6, and it predicted the changes between one laboratory's films no better than assuming none. In–Zn and In–Ga–Zn oxides read 0.45 to 0.75, and no oxide of Hf or Zr could be checked. Other temperatures are nearly unchecked, and the cold values can be much lower still, as Si₃N₄'s was at 100 K.", "at_300_k_w_per_m_k": 1.22, "along_x_y_and_z_at_300_k_w_per_m_k": [1.2, 1.22, 1.24], "by_temperature_w_per_m_k": {"100 K": 0.476, "150 K": 0.748, "200 K": 0.953, "250 K": 1.11, "300 K": 1.22, "400 K": 1.38, "500 K": 1.47, "600 K": 1.53}}, "dielectric_response": {"method": "Perturbation theory in r²SCAN+rVV10 by our DFT code, on a shifted 2×2×2 mesh, with the ions' part from the harmonic modes at Γ. One soft mode can dominate that part in a cell.", "known_error": "These weren't themselves checked against measurements. In 356 oxide cells both constants were a median 2% above those of a method in VASP, whose static constant erred by about 25% against measured oxides. That one was 1.6 to 1.8 times too high for five of nine films with much La or Zr, and only 0.4 to 0.6 of the four highest measured constants, those of Nb₂O₅, SrTa₂O₆, LaLuO₃ and a bismuth borate.", "electronic_dielectric_constant": 3.21, "static_dielectric_constant": 6.87, "mean_born_charges_e": {"Al": 2.8, "N": -2.24, "O": -1.88, "Si": 3.23}}, "run_times": ["r²SCAN+rVV10 relaxation, perturbation theory with a field and Allen–Feldman sums in our DFT code (96 atoms): 314 s on 16 vCPUs (AMD EPYC)."]}